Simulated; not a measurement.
{"formula": "Ba2Ga6O11", "space_group": "Pnnm", "property": "band gap", "method": {"name": "HSE06, without phonons or spin–orbit coupling, but for the values that name the coupling", "program": "dft", "known_error": "In our tests on crystals other than halides to which it gave 4 to 6 eV, HSE06 missed 14 measured band gaps by 0.4 eV on average, nearly always too narrow, and 28 edges of absorption by as much, either way."}, "notes": ["HSE06's band edges were sought on its k-mesh, at points where the ground state's bands lie at or near their edges, and where its own levels pointed to a narrower gap. So a place that symmetry doesn't fix is usually taken from those bands, and is only rough.", "Coordinates of k are in the reciprocal axes of the conventional cell."], "values": {"band_gap_eV": 4.54, "gap_type": "indirect", "valence_top_at": "near k = (0.17, 0, 0.5)", "conduction_bottom_at": "Γ", "least_direct_gap_eV": 4.61, "least_direct_gap_at": "Γ", "band_gap_with_spin_orbit_eV": 4.54}, "structure": {"cell": {"a": 5.096, "b": 22.998, "c": 8.805}, "sites": [["Ba", "4g", 0.0335, 0.155, 0], ["Ba", "4g", 0.3936, 0.6402, 0], ["Ga", "2a", 0, 0, 0], ["Ga", "2c", 0, 0.5, 0], ["Ga", "4e", 0, 0, 0.3328], ["Ga", "8h", 0.0103, 0.4272, 0.3207], ["Ga", "8h", 0.1137, 0.2868, 0.2058], ["O", "4g", 0.0605, 0.2989, 0], ["O", "4g", 0.3275, 0.0546, 0], ["O", "4g", 0.3279, 0.456, 0], ["O", "8h", 0.0063, 0.6529, 0.3208], ["O", "8h", 0.0278, 0.7835, 0.2632], ["O", "8h", 0.1442, 0.951, 0.1633], ["O", "8h", 0.1777, 0.548, 0.1576]], "relaxed_in": "r²SCAN", "starting_structure": "a calculated one from the Materials Project"}, "ground_state": {"method": "r²SCAN", "program": "dft", "energy_above_hull_meV_per_atom": 0, "band_gap_eV": 3.49, "magnetic_order": "none"}, "notes_on_the_results": {"notes": ["Spin–orbit coupling doesn't change the gap in r²SCAN on this structure, and so is taken not to change HSE06's."]}, "run_times": {"this_property": ["HSE06 single point with band energies (76 atoms, 6 k-points, bands at 6 k-points): 69 s on 32 vCPUs (AMD EPYC).", "r²SCAN+SOC single point with band energies (76 atoms, 15 k-points, with a search for the band edges over many further k-points): 1.7 min on 16 vCPUs (AMD EPYC).", "Together these used 63 vCPU-minutes.", "Of these, the runs added for a study of the band edges with spin–orbit coupling (methods run: r²SCAN+SOC) used 27 vCPU-minutes.", "A calculation may also rest on runs that weren't added for it."]}}